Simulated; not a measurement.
{"formula": "EuSi6", "space_group": "Cmcm", "property": "surface energy and work function", "of": {"face": "(1 0 0)", "termination": "EuSi6, with EuSi6 at 2.21 Å beneath it as cut"}, "method": {"name": "r²SCAN on a slab", "program": "dft", "known_error": "In our r²SCAN tests on four faces of Fe and Ni, work functions were 0.25 to 1.0 eV too low, and Fe's mean surface energy matched measurement; other magnets' are untested."}, "notes": ["The slab was started in the crystal's magnetic order, and no other was tried at the face.", "The surface stress is rough: in our test on one face of a metal, it went from 0.8 to 1.9 N/m with the mesh and the thickness.", "The moments are sizes, for each element's outermost atoms, however deep those lie. Each is within a sphere whose radius is about 0.4 of its atom's shortest bond, so a change in that bond at the face changes the value by that alone.", "The cut breaks 20.1 Eu–Si (3.31 to 3.47 Å) and 10.1 Si–Si (2.39 to 2.43 Å) bonds per nm², for the two new faces together.", "The slab is bare and stoichiometric. A learned potential (PET-OMat) chose its cut and starting positions, from which r²SCAN relaxed it. A reconstruction may have been missed, and no other thickness was tried.", "The remaining notes are on the crystal's structure and ground state.", "r²SCAN puts Eu's filled 4f levels too high, which narrows the gap of a compound of divalent Eu or closes it, and its volume can be 5% too small.", "r²SCAN can choose the wrong magnetic order in a metal."], "caution": "The crystal's structure or ground state is in some doubt; see the notes after the results.", "structure": {"cell": {"a": 4.424, "b": 10.255, "c": 11.62}, "sites": [["Eu", "4c", 0, 0.2225, 0.25], ["Si", "8f", 0, 0.0593, 0.6485], ["Si", "8f", 0, 0.2536, 0.5389], ["Si", "8f", 0, 0.4772, 0.6016]], "relaxed_in": "r²SCAN", "starting_structure": "a calculated one from the Materials Project", "slab": {"atoms": 70, "thickness_A": 11.1, "surface_cell": {"a": 10.26, "b": 11.62, "gamma": 90.0}}}, "values": {"surface_energy_J_per_m2": 0.88, "work_function_eV": 4.08, "tensile_surface_stress_averaged_over_directions_N_per_m": -0.7, "outer_atoms_move_out_from_slab_middle_A": {"Si": {"least": -0.37, "greatest": 0.01}, "Eu": -0.03}, "moment_within_spheres_of_topmost_atoms_μB": {"Eu": 6.85}, "their_moment_within_spheres_in_the_crystal_μB": {"Eu": 6.84}}, "ground_state": {"method": "r²SCAN", "program": "dft", "energy_above_hull_meV_per_atom": 146, "magnetic_order": "ferromagnetic", "kind_of_order_is_decided_in_this_method": false}, "notes_on_the_results": {"notes": ["The remaining notes are on the crystal's structure and ground state.", "The magnetic order is undecided, since the lowest states are too close to rank with confidence."]}, "run_times": {"this_property": ["The learned potential PET-OMat, first guess at the structure, which DFT may not use (14 atoms): 9 s on 4 vCPUs (Intel Xeon).", "The learned potential PET-OMat, screening and relaxations of candidate slabs, 3 runs (at most 96 atoms): from 29 s (1 face) to 4.8 min (14 faces) on 16 vCPUs (AMD EPYC), summing to 5.9 min.", "r²SCAN relaxation in a fixed cell, 5 runs (spin-polarised, cell with vacuum): from 47 s (14 atoms, 81 k-points, 7 steps) to 3.1 min (70 atoms, 16 k-points, 9 steps) on 16 vCPUs, summing to 9.7 min.", "r²SCAN single point, 9 runs (spin-polarised): from 24 s (14 atoms, 1,014 k-points) to 3.7 min (70 atoms, 30 k-points, cell with vacuum) on 16 vCPUs, summing to 12 min.", "Together these used 7.3 vCPU-hours.", "These runs were for 5 cuts of its faces together."]}}